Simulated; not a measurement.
{"conductor": "Ru (hcp)", "boundary": "(11-21)[1-100] symmetric tilt boundary", "disorientation_deg": 35, "guest": "Si", "series": ["The resistance that guests add to the (11-21)[1-100] symmetric tilt boundary of Ru (hcp)", "The resistance that Si adds to conductors' grain boundaries"], "method": "Landauer transmission at zero bias between two semi-infinite perfect crystals, from plane-wave PAW DFT in our DFT code, in r²SCAN, PBEsol and LAK (the meta-GGA of Lebeda, Aschebrock and Kümmel), all on one structure. The junction's potential comes from a slab of 77 atoms, with about 15 Å or more of each crystal, k-points that span 38 Å or more, a Gaussian smearing of 0.1 eV and no search for lower electronic states. Each crystal's potential comes from a bulk run of its own. The plane waves fade out smoothly around 450 eV in r²SCAN, 360 eV in PBEsol and 570 eV in LAK. The conductance per area, G, is averaged over the electrons' energies at 300 K, with the atoms at rest, and is summed over 574 inequivalent k-points in r²SCAN, which the program refined. With G₁ and G₂ the perfect crystals' ballistic conductances, the specific resistance is 1/G − (1/G₁ + 1/G₂)/2, a formula that takes the arriving electrons' directions to be randomised. 1 fΩ m² is 10⁻¹⁵ Ω m². Those sizes and methods are of the cell with 4.77 guests per nm². The clean boundary has the same cutoffs, in its own repeat.", "structure_found_by": "The clean boundary is flat, ordered and at 0 K. 2,897 trials on interatomic potentials, ranked by the learned potential PET-MAD, proposed its forms. r²SCAN relaxed the best in a periodic bicrystal, whose boundaries are about 13 Å apart, and this is the lowest that ended soundly, or the simplest that ties with it. It was then set between two perfect crystals at r²SCAN's lattice, which were held at the offset of that bicrystal's grains, and r²SCAN relaxed the 20 Å between them again, in a slab with about 7 Å or more of each. At 1.19 guests per nm², a learned potential proposed the guest's sites, r²SCAN relaxed 7 of them, and the lowest sound one was taken. Each denser cell starts from that site in a smaller repeat, with no new search, so it needn't be the lowest form at its coverage, and whether it would form wasn't calculated. Every cell was relaxed as a bicrystal with guests at one of its two boundaries, whose grains could part and slide, and then between perfect crystals as the clean one was. The guests are an ordered array, and not a random one. The dilute guest had no moment over 0.1 μB, so no cell has spin.", "tests": "On 15 ordered grain boundaries in 11 conductors, 25 Å of each crystal in the slab changed the resistance by at most 0.5%. Relaxing a region about 10 Å thicker around each of those boundaries changed its resistance by at most 2%. As a second code, SIESTA with TBtrans repeated 200 of our smaller ordered boundaries in PBEsol, on the same structures and by the same formula. Of those, 95 had a guest, and 183 were drawn at random. It gave no result on 2 more. Our DFT code's whole resistance differed from SIESTA's by a median 1.3%, and by at most 20%. In seven null tests, in which the guest was the host's own atom in a shaken supercell, the resistance came within 1.5% of the clean boundary's, and our margin for a real change is twice that. Without the refined run, what the guests add in the main method moved by a median 0.2% of the clean boundary's resistance, and by at most 3%, in 51 cells of 19 cases. A null test at copper's coherent twin was then 3.6% off, so without that run the margin is 7% at a boundary that reflects under a tenth.", "lab_check": "We found no usable measurement of what a known amount of an impurity adds to a boundary's resistance. On elemental metals' clean boundaries this method missed its lab check, as in earlier studies, since real polycrystals resisted up to several times as much.", "the_dilute_site": {"about": "In r²SCAN, PBEsol and RPBE, on r²SCAN's structures, scaled to each method's lattice, at a fixed length and at 0 K. A negative energy favours the boundary over the guest's lowest site in the bulk. In 20 tests, twice the area moved such an energy by about 0.04 eV on average (3 to 6% of the mean size), and by 0.2 eV at most. The lab check above isn't of these energies.", "sort": "in place of Ru", "distance_from_the_boundary's_plane_A": 0.72, "segregation_energy_eV": {"r²SCAN": -0.76, "PBEsol": -0.77, "RPBE": -0.71}}, "by_coverage": [{"guests_per_nm2": 1.19, "guests'_spacing_along_their_rows_and_between_those_A": [9.4, 9.0], "doubts": ["Some of these results are doubtful; see the notes after them."], "results": {"r²SCAN": {"specific_resistance_fOhm_m2": 0.485, "conductance_per_fOhm_m2": 0.89, "perfect_crystal's_ballistic_conductance_per_fOhm_m2": 1.57, "percent_of_channels_reflected": 43.2, "program's_estimate_of_the_k_sum's_error_in_the_conductance_percent": 0.9}, "PBEsol": {"specific_resistance_fOhm_m2": 0.488, "conductance_per_fOhm_m2": 0.8858, "perfect_crystal's_ballistic_conductance_per_fOhm_m2": 1.56, "percent_of_channels_reflected": 43.2, "program's_estimate_of_the_k_sum's_error_in_the_conductance_percent": 0.9}, "LAK": {"specific_resistance_fOhm_m2": 0.486, "conductance_per_fOhm_m2": 0.89, "perfect_crystal's_ballistic_conductance_per_fOhm_m2": 1.57, "percent_of_channels_reflected": 43.3, "program's_estimate_of_the_k_sum's_error_in_the_conductance_percent": 0.9}}, "clean_boundary's_specific_resistance_fOhm_m2": {"r²SCAN": 0.396, "PBEsol": 0.398, "LAK": 0.398}, "added_resistance_fOhm_m2": {"r²SCAN": 0.089, "PBEsol": 0.09, "LAK": 0.088}, "added_as_percent_of_the_clean": {"r²SCAN": 22, "PBEsol": 23, "LAK": 22}, "agreement": "All 3 methods with a value have it raise the resistance, by 22% to 23%.", "in_r²SCAN": {"guest's_neighbours_within_1.25_times_its_shortest_bonds_A": {"Ru": [2.43, 2.49, 2.5, 2.57, 2.63, 2.65, 2.7, 2.72, 2.73, 2.93, 2.97, 2.97]}, "widening_over_the_clean_boundary_A": -0.01, "grains'_slide_from_the_start_A": 0.19, "largest_change_in_a_distance_under_3.5_A_from_the_start_A": 0.22, "guest's_Bader_charge_e": 0.47}, "notes_on_the_results": {"doubts": ["In r²SCAN and PBEsol and LAK this cell or the clean one lacks the second, refined self-consistent run, so their difference is less sure."]}}, {"guests_per_nm2": 2.39, "guests'_spacing_along_their_rows_and_between_those_A": [5.0, 8.3], "doubts": ["Some of these results are doubtful; see the notes after them."], "results": {"r²SCAN": {"specific_resistance_fOhm_m2": 0.545, "conductance_per_fOhm_m2": 0.845, "perfect_crystal's_ballistic_conductance_per_fOhm_m2": 1.57, "percent_of_channels_reflected": 46.1, "program's_estimate_of_the_k_sum's_error_in_the_conductance_percent": 0.8}, "PBEsol": {"specific_resistance_fOhm_m2": 0.548, "conductance_per_fOhm_m2": 0.841, "perfect_crystal's_ballistic_conductance_per_fOhm_m2": 1.56, "percent_of_channels_reflected": 46.1, "program's_estimate_of_the_k_sum's_error_in_the_conductance_percent": 0.8}, "LAK": {"specific_resistance_fOhm_m2": 0.546, "conductance_per_fOhm_m2": 0.8451, "perfect_crystal's_ballistic_conductance_per_fOhm_m2": 1.57, "percent_of_channels_reflected": 46.2, "program's_estimate_of_the_k_sum's_error_in_the_conductance_percent": 0.8}}, "clean_boundary's_specific_resistance_fOhm_m2": {"r²SCAN": 0.396, "PBEsol": 0.398, "LAK": 0.398}, "added_resistance_fOhm_m2": {"r²SCAN": 0.149, "PBEsol": 0.151, "LAK": 0.149}, "added_as_percent_of_the_clean": {"r²SCAN": 38, "PBEsol": 38, "LAK": 37}, "agreement": "All 3 methods with a value have it raise the resistance, by 37% to 38%.", "in_r²SCAN": {"guest's_neighbours_within_1.25_times_its_shortest_bonds_A": {"Ru": [2.41, 2.42, 2.53, 2.58, 2.61, 2.65, 2.67, 2.76, 2.77, 2.88, 2.98]}, "widening_over_the_clean_boundary_A": -0.03, "grains'_slide_from_the_start_A": 0.39, "largest_change_in_a_distance_under_3.5_A_from_the_start_A": 0.35, "guest's_Bader_charge_e": 0.53}, "notes_on_the_results": {"doubts": ["From its start at the searched site the grains slid by 0.4 Å, and neighbours' distances changed by up to 0.3 Å. So the boundary has changed its form, and the added resistance includes that.", "In r²SCAN and PBEsol and LAK this cell or the clean one lacks the second, refined self-consistent run, so their difference is less sure."]}}, {"guests_per_nm2": 4.77, "guests'_spacing_along_their_rows_and_between_those_A": [4.7, 4.5], "doubts": ["Some of these results are doubtful; see the notes after them."], "results": {"r²SCAN": {"specific_resistance_fOhm_m2": 0.697, "conductance_per_fOhm_m2": 0.7506, "perfect_crystal's_ballistic_conductance_per_fOhm_m2": 1.57, "percent_of_channels_reflected": 52.3, "program's_estimate_of_the_k_sum's_error_in_the_conductance_percent": 0.8}, "PBEsol": {"specific_resistance_fOhm_m2": 0.703, "conductance_per_fOhm_m2": 0.7455, "perfect_crystal's_ballistic_conductance_per_fOhm_m2": 1.57, "percent_of_channels_reflected": 52.4, "program's_estimate_of_the_k_sum's_error_in_the_conductance_percent": 0.8}, "LAK": {"specific_resistance_fOhm_m2": 0.698, "conductance_per_fOhm_m2": 0.7505, "perfect_crystal's_ballistic_conductance_per_fOhm_m2": 1.58, "percent_of_channels_reflected": 52.4, "program's_estimate_of_the_k_sum's_error_in_the_conductance_percent": 0.7}}, "clean_boundary's_specific_resistance_fOhm_m2": {"r²SCAN": 0.396, "PBEsol": 0.398, "LAK": 0.398}, "added_resistance_fOhm_m2": {"r²SCAN": 0.301, "PBEsol": 0.305, "LAK": 0.3}, "added_as_percent_of_the_clean": {"r²SCAN": 76, "PBEsol": 77, "LAK": 75}, "agreement": "All 3 methods with a value have it raise the resistance, by 75% to 77%.", "in_r²SCAN": {"guest's_neighbours_within_1.25_times_its_shortest_bonds_A": {"Ru": [2.35, 2.35, 2.55, 2.55, 2.65, 2.65, 2.69, 2.7, 2.84, 2.84]}, "widening_over_the_clean_boundary_A": -0.08, "grains'_slide_from_the_start_A": 0.54, "largest_change_in_a_distance_under_3.5_A_from_the_start_A": 0.44, "guest's_Bader_charge_e": 0.65}, "notes_on_the_results": {"doubts": ["From its start at the searched site the grains slid by 0.5 Å, and neighbours' distances changed by up to 0.4 Å. So the boundary has changed its form, and the added resistance includes that.", "In r²SCAN and PBEsol and LAK this cell or the clean one lacks the second, refined self-consistent run, so their difference is less sure."]}}], "the_boundary": {"about": "In r²SCAN, for the clean boundary in the periodic bicrystal. A bond joins atoms within 3.24 Å. An atom is disturbed if its neighbours lie, as a root mean square, over a tenth of the shortest bond from their places in either grain.", "lattice_constants_A": [2.704, 2.704, 4.262], "energy_J_m2": 0.995, "excess_volume_A3_per_A2": 0.05, "repeat's_area_A2": 20.9, "the_boundary's_plane_is": "no mirror or glide plane", "disturbed_atoms_per_nm2": 23.9, "net_bonds_missing_per_nm2": 0.0, "shortest_distances_A": {"bicrystal": {"Ru–Ru": 2.52}, "bulk": {"Ru–Ru": 2.64}}}, "structure_at_4.77_guests_per_nm2": {"guest's_place_among_the_atoms_between_counted_from_0": 14, "repeat_in_the_plane_A": [[4.6836, 0.0, 0.0], [-2.3418, 4.4716, 0.0]], "lower_crystal": {"fills_the_heights_below_A": 2.927, "vectors_A": [[4.6836, 0.0, 0.0], [-2.3418, 4.4716, 0.0], [-2.3418, 0.4088, 1.2888]], "atoms_A": [["Ru", 0.967, 1.951, 5.827], ["Ru", 2.528, -0.081, 6.471]]}, "atoms_between_A": [["Ru", 0.965, 1.134, 3.252], ["Ru", 0.183, 3.577, 3.898], ["Ru", 3.307, 1.544, 4.541], ["Ru", 2.528, 3.983, 5.183], ["Ru", 0.968, 1.955, 5.828], ["Ru", 0.184, 4.395, 6.469], ["Ru", 3.306, 2.365, 7.118], ["Ru", 0.183, 0.327, 7.75], ["Ru", 0.959, 2.775, 8.415], ["Ru", 2.531, 0.751, 9.054], ["Ru", -1.343, 3.194, 9.684], ["Ru", 0.153, 1.132, 10.319], ["Ru", 0.943, 3.55, 10.972], ["Ru", 2.531, 1.614, 11.632], ["Si", -0.994, 3.913, 12.256], ["Ru", 0.168, 1.617, 12.887], ["Ru", 1.755, 3.553, 13.546], ["Ru", 2.546, 1.135, 14.2], ["Ru", -0.644, 3.197, 14.835], ["Ru", 0.167, 0.755, 15.465], ["Ru", 1.738, 2.779, 16.103], ["Ru", 2.514, 0.332, 16.767], ["Ru", -0.608, 2.371, 17.397], ["Ru", -2.171, 4.399, 18.049], ["Ru", 1.731, 1.957, 18.692], ["Ru", 0.169, 3.986, 19.337], ["Ru", -0.61, 1.547, 19.979], ["Ru", 2.513, 3.581, 20.62], ["Ru", 1.732, 1.14, 21.264], ["Ru", 0.17, 3.171, 21.911], ["Ru", 4.077, 0.729, 22.557]], "upper_crystal": {"fills_the_heights_above_A": 22.879, "vectors_A": [[-4.6836, 0.0, 0.0], [2.3418, -4.4716, 0.0], [2.3418, -0.4088, 1.2888]], "atoms_A": [["Ru", 4.074, -2.518, 18.691], ["Ru", 2.512, -0.486, 19.335]]}}, "run_times": ["r²SCAN relaxation between two leads, in our DFT code (53 atoms): 9 s on one H200.", "r²SCAN relaxation of a bicrystal and its third vector, in our DFT code, 2 runs (80 to 160 atoms): 225 to 947 s each on 32 vCPUs (Intel Xeon).", "r²SCAN relaxation of a bicrystal and its third vector, in our DFT code, 2 runs (80 to 160 atoms): 14 to 18 s each on one H200.", "r²SCAN relaxation between two leads, in our DFT code, 2 runs (53 to 212 atoms): 84 to 1,712 s each on 32 vCPUs (Intel Xeon).", "r²SCAN transmission in our DFT code, 4 runs (77 to 308 atoms): 61 to 472 s each on one H100.", "PBEsol transmission in our DFT code, 3 runs (77 to 308 atoms): 51 to 382 s each on one H100.", "LAK transmission in our DFT code, 3 runs (77 to 308 atoms): 63 to 602 s each on one H100.", "PBEsol transmission in our DFT code (77 atoms): 1,539 s on 32 vCPUs (Intel Xeon).", "LAK transmission in our DFT code (77 atoms): 670 s on 32 vCPUs (AMD EPYC).", "r²SCAN relaxation between two leads, in our DFT code (106 atoms): 17 s on one H100.", "r²SCAN relaxation of a bicrystal and its third vector, in our DFT code, 2 runs (40 atoms): 38 to 84 s each on 16 vCPUs (AMD EPYC)."]}